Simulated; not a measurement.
{"formula": "Zn2NF", "space_group": "I-42d", "property": "Raman spectrum", "method": {"name": "harmonic modes at Γ, from force constants, Born charges and Raman tensors by perturbation theory in r²SCAN, with Placzek's formula for a powder's areas at 532 nm and 300 K, off resonance", "program": "The DFT code, with our own scripts for the modes, their symmetries and their areas", "known_error": "In our tests on 40 insulators, half of 110 measured Raman lines were met within 1.4%, and nine in ten within 7%; the line of largest area was the one that is measured strongest in 8 of 10 crystals (whose spectra we took from memory), and no efficiency was set against a measured one."}, "notes": ["Strongest means of largest area. Widths aren't calculated, and a narrow line may stand taller.", "Only a few kinds of bond are examined in naming a mode's motion, so it may also stretch others.", "Stability away from Γ wasn't calculated.", "The remaining notes are on the crystal's structure and ground state.", "The gap in r²SCAN is typically 20 to 30% too narrow, by our tests."], "caution": "Some of these results are doubtful; see the notes after them.", "values": {"lines_allowed_by_symmetry": 13, "strongest_line_cm-1": 191, "strongest_line_percent_of_area": 74, "strongest_line_efficiency_1e-9_per_cm_per_sr": 1700, "total_efficiency_1e-9_per_cm_per_sr": 2200, "lines": [{"frequency_cm-1": 69, "symmetry": "E", "area_percent_of_strongest": 11, "kinetic_energy_and_motion": "Zn 98%"}, {"frequency_cm-1": 113, "symmetry": "B1", "area_percent_of_strongest": 1, "kinetic_energy_and_motion": "Zn 91%"}, {"frequency_cm-1": 120, "symmetry": "E", "area_percent_of_strongest": 9, "kinetic_energy_and_motion": "Zn 74%, F 17%"}, {"frequency_cm-1": 133, "symmetry": "B2", "area_percent_of_strongest": 6, "kinetic_energy_and_motion": "Zn 60%, F 38%"}, {"frequency_cm-1": 180, "symmetry": "B2", "area_percent_of_strongest": "<1", "kinetic_energy_and_motion": "F 51%, Zn 45%"}, {"frequency_cm-1": 191, "symmetry": "A1", "area_percent_of_strongest": 100, "kinetic_energy_and_motion": "Zn 100%"}, {"frequency_cm-1": 193, "symmetry": "B1", "area_percent_of_strongest": 4, "kinetic_energy_and_motion": "F 93%"}, {"frequency_cm-1": 201, "symmetry": "E", "area_percent_of_strongest": "<1", "kinetic_energy_and_motion": "F 88%"}, {"frequency_cm-1": 211, "symmetry": "E", "area_percent_of_strongest": "<1", "kinetic_energy_and_motion": "F 81%, Zn 18%"}, {"frequency_cm-1": 563, "symmetry": "E", "area_percent_of_strongest": "<1", "kinetic_energy_and_motion": "N 92%; stretches Zn–N"}, {"frequency_cm-1": 624, "symmetry": "E", "area_percent_of_strongest": 2, "kinetic_energy_and_motion": "N 85%; stretches Zn–N"}, {"frequency_cm-1": 694, "symmetry": "B2", "area_percent_of_strongest": "<1", "kinetic_energy_and_motion": "N 85%; stretches Zn–N"}, {"frequency_cm-1": 721, "symmetry": "B1", "area_percent_of_strongest": "<1", "kinetic_energy_and_motion": "N 98%; stretches Zn–N"}], "optical_modes_by_where_symmetry_allows_them": {"Raman": "A1 + 3B1", "Raman and infrared": "3B2 + 6E", "neither Raman nor infrared": "2A2"}, "mean_electronic_permittivity": 4.58}, "structure": {"cell": {"a": 4.636, "c": 9.806}, "sites": [["Zn", "8d", 0.1866, 0.25, 0.125], ["N", "4a", 0, 0, 0], ["F", "4b", 0, 0, 0.5]], "relaxed_in": "r²SCAN", "starting_structure": "a calculated one from the Alexandria database"}, "ground_state": {"method": "r²SCAN", "program": "dft", "energy_above_hull_meV_per_atom": 29, "magnetic_order": "none"}, "notes_on_the_results": {"notes": ["In the vibration at 191 cm⁻¹, with the largest move of an atom taken as 0.1 Å, the first-order changes of length include +0.05 Å for Zn–N (1.90 Å long).", "With a least direct gap of only 1.37 eV in r²SCAN, the Raman strengths are rough, and in our test a gap of 1.2 eV gave ZnO the wrong strongest line. They grow fast as a gap narrows, so any error in the gap shows in them, and a laser of 2.33 eV that is near the real gap, or above it, gives other strengths, by resonance.", "Polar modes are given at their transverse frequencies, with only the Raman area that is scattered within about 15 cm⁻¹ of those. Their longitudinal and oblique waves scatter at other frequencies, up to 750 cm⁻¹, and are left out of the lines, the total and the shares.", "The remaining notes are on the crystal's structure and ground state.", "The crystal lies 29 meV per atom above another structure of this formula, one from our own calculations in space group Pbam."]}, "run_times": {"this_property": ["r²SCAN DFPT Γ-point phonons, permittivity and Born charges with their ground state (8 atoms, 200 k-points, further k-points of its own for the field's response): 34 s on 16 vCPUs (Intel Xeon).", "r²SCAN DFPT Raman tensors and χ⁽²⁾ with their ground state (8 atoms, 5×5×5 k-mesh, 8×8×8 k-mesh for the density and further k-points of its own for the field's response): 2.7 min on 16 vCPUs (Intel Xeon).", "Together these used 52 vCPU-minutes."]}}